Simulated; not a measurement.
{"formula": "LaCu3Fe4O12", "space_group": "Im-3", "property": "surface energy and band edges", "of": {"face": "(1 1 0)", "terminations": ["2 O, with O at 0.11 Å beneath it as cut", "2 O, with O at 0.88 Å beneath it as cut"]}, "method": {"name": "r²SCAN+U (U = 2.5 eV on Fe) on a slab, with HSE06 for the band edges that are marked so", "program": "dft"}, "notes": ["The cut breaks 10.3 Fe–O (2.01 Å), 7.7 La–O (2.64 Å) and 2.6 Cu–O (1.86 Å) bonds per nm², for the two new faces together.", "The slab's two sides differ, so its energy and stress are their means, and any pair of numbers is in the order of the terminations.", "With a U, the d or f electrons at a face may have several states, and no other was sought.", "The slab is bare and stoichiometric. A learned potential (PET-OMat) chose its cut and starting positions, from which r²SCAN+U relaxed it, with its middle held.", "The remaining notes are on the crystal's structure and ground state.", "The measured crystal that matches it was made under high pressure, and may be only metastable at normal pressure.", "In our tests on oxides, the gap in r²SCAN with a U missed measured ones by 0.5 eV on average, and was about as often too wide as too narrow.", "r²SCAN+U can choose the wrong magnetic order, or give one to a crystal that really has none."], "caution": "Some of these results are doubtful; see the notes after them.", "values": {"mean_surface_energy_J_per_m2": null, "ionisation_energy_eV": null, "electron_affinity_eV": null}, "structure": {"cell": {"a": 7.425}, "sites": [["La", "2a", 0, 0, 0], ["Cu", "6b", 0, 0.5, 0.5], ["Fe", "8c", 0.25, 0.25, 0.25], ["O", "24g", 0, 0.1673, 0.313]], "relaxed_in": "r²SCAN+U (U = 2.5 eV on Fe)", "starting_structure": "a measured one from the Crystallography Open Database", "slab": {"atoms": 120, "thickness_A": 15.8, "surface_cell": {"a": 7.42, "b": 10.5, "gamma": 90.0}}}, "ground_state": {"method": "r²SCAN+U", "program": "dft", "energy_above_hull_meV_per_atom": 0, "magnetic_order": "antiferromagnetic"}, "notes_on_the_results": {"notes": ["The slab, or the cell that it's set against, may not have kept the crystal's state of spins and orbitals, since the slab has under a quarter of that cell's gap. So its figures are unreliable, and none is given as a value."], "on_the_method": {"known_error": "None applies, since it gives no value."}}, "run_times": {"this_property": ["The learned potential PET-OMat, first guess at the structure, which DFT may not use (40 atoms): 10 s on 4 vCPUs (AMD EPYC).", "The learned potential PET-OMat, screening and relaxations of candidate slabs, 5 runs: from 10 s (at most 96 atoms) to 4.6 min (at most 96 atoms, 1 face) on 16 vCPUs (AMD EPYC), summing to 15 min.", "r²SCAN+U single point, 15 runs (spin-polarised): from 38 s (40 atoms, 80 k-points) to 29 min (120 atoms, 64 k-points, cell with vacuum) on 16 vCPUs, summing to 1.7 h.", "r²SCAN+U single point, 3 runs (40 atoms, spin-polarised): from 61 s (36 k-points) to 85 s (32 k-points) on 4 vCPUs (AMD EPYC), summing to 3.5 min.", "r²SCAN+U single point, 4 runs (30 k-points, spin-polarised, cell with vacuum): from 17 min (160 atoms) to 74 min (240 atoms) on 32 vCPUs, summing to 2.6 h.", "r²SCAN+U relaxation in a fixed cell, 7 runs (spin-polarised, cell with vacuum): from 2.1 min (80 atoms, 9 k-points, 7 steps) to 24 min (160 atoms, 4 k-points, 15 steps) on 16 vCPUs (AMD EPYC), summing to 61 min.", "r²SCAN+U relaxation in a fixed cell, 4 runs (12 k-points, spin-polarised, cell with vacuum): from 8.0 min (160 atoms, 7 steps) to 38 min (240 atoms, 8 steps) on 32 vCPUs, summing to 1.7 h.", "r²SCAN+U single point with band energies, 2 runs (120 atoms, spin-polarised, cell with vacuum): 9.4 min (16 k-points, bands at 20 k-points) and 16 min (48 k-points, bands at 14 k-points) on 16 vCPUs (AMD EPYC).", "r²SCAN+U single point with band energies (40 atoms, 3×3×3 k-mesh, bands at 1 k-point, spin-polarised): 30 s on 4 vCPUs (AMD EPYC).", "r²SCAN+U single point with band energies, 2 runs (240 atoms, 30 k-points, bands at 14 k-points, spin-polarised, cell with vacuum): 52 to 69 min each on 32 vCPUs (Intel Xeon).", "HSE06 single point with band energies (40 atoms, 3×3×3 k-mesh, bands at 2 k-points, spin-polarised): 44 s on 32 vCPUs (AMD EPYC).", "HSE06 single point, 2 runs (80 atoms, spin-polarised, cell with vacuum): 16 min (6 k-points) and 20 min (9 k-points) on 16 vCPUs (AMD EPYC).", "Together these used 266 vCPU-hours.", "These runs were for 5 cuts of its faces together."]}}